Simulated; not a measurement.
{"formula": "ScRhTe", "space_group": "F-43m", "property": "spin–orbit splittings at the band edges", "method": {"name": "r²SCAN with spin–orbit coupling", "program": "dft", "known_error": "In our tests on 11 semiconductors with no atom heavier than tellurium, r²SCAN's split-off energies were typically 5% under the measured ones (in Carrier and Wei, arXiv:cond-mat/0403409), while its gaps are usually too narrow, and its spin splittings have had only one test against measurement (Sakano et al., arXiv:1205.3005)."}, "notes": ["The bands, and so the gap, were made self-consistent with spin–orbit coupling, with no atom moved."], "caution": "The crystal's structure or ground state is in some doubt; see the notes after the results.", "structure": {"cell": {"a": 6.276}, "sites": [["Sc", "4a", 0, 0, 0], ["Rh", "4c", 0.25, 0.25, 0.25], ["Te", "4b", 0.5, 0.5, 0.5]], "relaxed_in": "r²SCAN", "starting_structure": "a calculated one from the Materials Project"}, "values": {"r²SCAN_gap_without_the_coupling_eV": 0.84, "r²SCAN_gap_with_the_coupling_eV": 0.77, "valence_top_at": "Γ", "conduction_bottom_at": "Γ", "valence_split_off_energy_eV": 0.24, "valence_spin_splitting_meV": 0, "conduction_spin_splitting_meV": 0, "conduction_spin_splitting_coefficient_α_eV_Å": "under 0.05"}, "ground_state": {"method": "r²SCAN", "program": "dft", "energy_above_hull_meV_per_atom": 0, "magnetic_order": "none"}, "notes_on_the_results": {"notes": ["Without the coupling, the valence edge at Γ is a threefold level. With it, the edge there is fourfold, counting spins, and a twofold level lies 243 meV lower, which is the split-off energy.", "Without the coupling, the conduction edge isn't a threefold level that lies clear of the other bands, so it gets no split-off energy.", "Spins at the valence edge: the band's two branches lie within 1 meV of each other. At Γ the level is fourfold, or nearly, so no one linear coefficient describes it.", "Spins at the conduction edge: the band's two branches lie within 1 meV of each other. Near Γ they have no splitting that is linear in k, or one with a coefficient under 0.05 eV Å.", "The remaining notes are on the crystal's structure and ground state.", "Without spin–orbit coupling, a narrow gap in r²SCAN of a compound of Sb, Te, Hg or Tl can be too wide as well as too narrow."]}, "run_times": {"this_property": ["r²SCAN+SOC single point with band energies (3 atoms, 6×6×6 k-mesh, with a search for the band edges over many further k-points): 10 s on 4 vCPUs (AMD EPYC)."]}}